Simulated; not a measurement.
{"formula": "Ni2(SeO3)(SeO4)", "space_group": "Cm", "property": "electric field gradients and quadrupole couplings", "method": {"name": "r²SCAN+U+rVV10 (U = 2.4 eV on Ni)", "program": "our DFT code", "known_error": "In our tests on 74 crystals, none a known magnet or with a U, 83 quadrupole couplings lay typically 10% from the measured ones, but small ones can be far off, and in four salts with nearly degenerate d orbitals Fe's Mössbauer splittings were mostly 1.6 to 3 times too large."}, "notes": ["The gradients are for atoms at rest. Vzz is the tensor's principal value of largest size. A coupling is the size of eQVzz/h, for the isotope's tabulated quadrupole moment Q (Stone, IAEA, INDC(NDS)-0833, 2021). A site's number counts its element's sites in the structure's order.", "The gradient at Ni is less sure than the known error says. In our repeats of gradients over 0.3 × 10²¹ V/m² that passed our other checks, our DFT code's and VASP's sizes differed by over a quarter at 17 of 48 sites of Ni and 12 of 44 of Ir, against 4% of all others.", "The gradients are those of the magnetic state, whose order, uneven filling of the orbitals or slight distortion can give a site a gradient or an asymmetry that the structure's symmetry forbids. Where it makes a site's atoms differ, the largest is given. An NQR line leaves out the hyperfine field of that order, which would split it.", "The remaining notes are on the crystal's structure and ground state.", "In our tests on oxides of divalent Mn or Ni, the gap in r²SCAN with a U was mostly too narrow, by up to 1.8 eV.", "r²SCAN+U+rVV10 can choose the wrong magnetic order, or give one to a crystal that really has none."], "values": {"sites": {"Ni": {"Vzz_1e21_V_per_m2": 2.13, "asymmetry": 0.49, "isotope": "61Ni", "quadrupole_coupling_size_MHz": 8.34, "highest_NQR_line_MHz": 4.34}, "Se1": {"Vzz_1e21_V_per_m2": -36.5, "asymmetry": 0.04}, "Se2": {"Vzz_1e21_V_per_m2": -8.64, "asymmetry": 0.47}, "O1": {"Vzz_1e21_V_per_m2": 16.3, "asymmetry": 0.04, "Vzz_axis": "towards a neighbouring Se", "isotope": "17O", "quadrupole_coupling_size_MHz": 10.1, "highest_NQR_line_MHz": 3.03}, "O2": {"Vzz_1e21_V_per_m2": 18.6, "asymmetry": 0.11, "Vzz_axis": "towards a neighbouring Se", "isotope": "17O", "quadrupole_coupling_size_MHz": 11.5, "highest_NQR_line_MHz": 3.44}, "O3": {"Vzz_1e21_V_per_m2": 13.2, "asymmetry": 0.38, "Vzz_axis": "towards a neighbouring Se", "isotope": "17O", "quadrupole_coupling_size_MHz": 8.17, "highest_NQR_line_MHz": 2.39}, "O4": {"Vzz_1e21_V_per_m2": 16.8, "asymmetry": 0.3, "Vzz_axis": "towards a neighbouring Se", "isotope": "17O", "quadrupole_coupling_size_MHz": 10.4, "highest_NQR_line_MHz": 3.07}, "O5": {"Vzz_1e21_V_per_m2": 14.2, "asymmetry": 0.44, "Vzz_axis": "towards a neighbouring Se", "isotope": "17O", "quadrupole_coupling_size_MHz": 8.78, "highest_NQR_line_MHz": 2.54}}}, "structure": {"cell": {"a": 5.786, "b": 8.47, "c": 6.969, "beta": 94.07}, "sites": [["Ni", "4b", 0, 0.1882, 0], ["Se", "2a", 0.2399, 0, 0.2815], ["Se", "2a", 0.755, 0, 0.7218], ["O", "2a", 0.041, 0, 0.7846], ["O", "2a", 0.6744, 0, 0.498], ["O", "2a", 0.9586, 0, 0.1792], ["O", "4b", 0.1822, 0.3361, 0.8378], ["O", "4b", 0.3143, 0.1614, 0.1509]], "relaxed_in": "r²SCAN+U+rVV10 (U = 2.4 eV on Ni)", "starting_structure": "a calculated one from the Alexandria database"}, "ground_state": {"method": "r²SCAN+U+rVV10", "program": "our DFT code", "energy_above_hull_meV_per_atom": 147, "magnetic_order": "antiferromagnetic"}, "notes_on_the_results": {"notes": ["By Löwdin's projections, O1's p orbital along the axis of Vzz holds 1.38 electrons, and the two across it 1.81 each on average; O2's p orbital along the axis of Vzz holds 1.33 electrons, and the two across it 1.77 each on average; O4's p orbital along the axis of Vzz holds 1.41 electrons, and the two across it 1.83 each on average. These counts move charge from anions to cations, so they compare only between sites with like neighbours, and to about 0.03 electron. In our tests such counts followed large changes of a gradient, but not always those of about 10%."]}, "run_times": {"this_property": ["Our DFT code, r²SCAN+U+rVV10 single point with electric field gradients (11 atoms, 240 k-points, spin-polarised): 63 s on 16 vCPUs (AMD EPYC).", "Our DFT code, r²SCAN+U+rVV10 single point (11 atoms, 240 k-points, spin-polarised): 45 s on 16 vCPUs (AMD EPYC).", "Together these used 29 vCPU-minutes."]}}